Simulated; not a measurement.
{"formula": "CoRhMnGe", "space_group": "Fm-3m", "property": "random alloy", "of": {"alloy": "(Co1-xRhx)2MnGe", "x": 0.5}, "method": {"name": "r²SCAN on a special quasirandom cell of 64 atoms, at 0 K and without the entropy of mixing", "program": "The DFT code, and icet 4.0 for the arrangement", "known_error": "We have no test on such alloys, and in our tests on eight alloys of two metals, the mixing energy missed the measured or fitted one by 17 meV per atom on average, and by 48 in Cu–Au."}, "notes": ["In our tests on metals, r²SCAN made strong magnets' moments 14% too large on average, and gave moments to many that have no magnetic order, which can also shift a mixing energy.", "Spin–orbit coupling is left out, though it is strong on Rh, and can change or remove the moments, and with them the order and any gap.", "The distances are means over each shared site's 8 nearest atoms.", "r²SCAN puts the magnetic metals Cr, Fe and Co too low in energy beside many of their compounds, so one that has been made can seem unstable, most of all where that element is among its competing phases. In our tests, the formation energies of CoSb, Co₂P, Zr₂Co, HfCo₂, FeGe, FeSi and Cr₃Si lay about 0.1 to 0.2 eV per atom above measured ones, but those of Pt's alloys with Cr or Fe (CrPt₃, FePt, FePt₃ and Fe₃Pt) lay about as far below."], "structure": {"cell": {"a": 5.884}, "sites": [[{"Co": 0.5, "Rh": 0.5}, "8c", 0.25, 0.25, 0.25], ["Mn", "4a", 0, 0, 0], ["Ge", "4b", 0.5, 0.5, 0.5]], "relaxed_in": "r²SCAN", "starting_structure": "one between the relaxed Co2MnGe and Rh2MnGe, both begun in the structure of Co2MnGe, which is a calculated one from the Materials Project"}, "values": {"mixing_energy_meV_per_atom": 4.7, "interaction_parameter_eV_per_shared_site": 0.037, "formation_energy_eV_per_atom": -0.424, "net_spin_moment_μB_per_atom": 1.26, "mean_sizes_of_spin_moments_in_atomic_spheres_μB": {"Rh": 0.31, "Co": 1.33, "Mn": 3.52}, "density_g_per_cm3": 9.44, "volume_Å3_per_atom": 12.73, "volume_above_vegards_law_percent": 1.2, "mean_nearest_neighbour_distances_Å": {"Co–Mn": 2.52, "Co–Ge": 2.52, "Rh–Mn": 2.58, "Rh–Ge": 2.57}}, "ground_state": {"method": "r²SCAN", "program": "dft", "energy_above_hull_meV_per_atom": 17}, "notes_on_the_results": {"notes": ["By a learned potential, Rh2MnGe would distort in this structure and gain 9 meV per atom. Its energy and volume leave that out, while the alloy's cell was free to distort, so the mixing energy may be too low, and the departure from Vegard's law may be the distortion's.", "Among measured and predicted phases the hull is of MnCoRhGe (P4/nmm), and lies 12 meV per atom below the end members in this structure, from which the mixing energy is taken.", "The mixing energy takes the end members on the cell's own k-points, and would be 4.9 meV per atom with them on their usual meshes. In our tests on small cells of metals, the k-points left errors of up to 4 meV per atom in the mixing energy.", "The cell's spins were started in the ferromagnetic order that was found for Co2MnGe, but any on Rh as they lie in Rh2MnGe. No other start was tried, so a lower state may exist, and a real alloy's spins may be disordered. The mixing energy is taken from each end member's own lowest state, which for Rh2MnGe is ferromagnetic.", "The structure is the supercell's average, in Co2MnGe's symmetry, and the atoms lie up to 0.14 Å from its sites. A learned potential took the relaxation's first steps, and DFT finished it.", "The formation energy is relative to fcc Rh, ferromagnetic fcc Co (lower in r²SCAN than its usual form), antiferromagnetic δ-Mn (lower in r²SCAN than its usual form) and diamond Ge.", "The crystal lies 17 meV per atom above another structure of this formula, one from our own calculations in space group P4/nmm. That structure has a formation energy of −0.441 eV per atom and 12.7 Å³ per atom, and is listed with 8 atoms in its primitive cell. On its own mesh of k-points, that structure's gap is zero in r²SCAN."]}, "run_times": {"this_property": ["r²SCAN single point, 7 runs (spin-polarised): from 5 s (4 atoms, 6×6×6 k-mesh) to 22 s (8 atoms, 512 k-points, light settings) on 4 vCPUs, summing to 79 s.", "r²SCAN relaxation, 2 runs (spin-polarised): 7 s (4 atoms, 9×9×9 k-mesh, 5 steps) and 19 s (8 atoms, 392 k-points, 8 steps) on 4 vCPUs (AMD EPYC).", "r²SCAN relaxation, 2 runs (spin-polarised): 7 s (8 atoms, 500 k-points, 5 steps) and 8 s (4 atoms, 17×17×17 k-mesh, 4 steps) on 16 vCPUs (AMD EPYC).", "r²SCAN single point, 3 runs (spin-polarised, light settings): from 15 s (4 atoms, 1,024 k-points) to 3.6 min (8 atoms, 512 k-points) on 4 vCPUs (Intel Xeon), summing to 4.5 min.", "r²SCAN single point with band energies (4 atoms, 17×17×17 k-mesh, bands at 145 k-points, spin-polarised): 3 s on one H100 GPU.", "r²SCAN single point with band energies (4 atoms, 17×17×17 k-mesh, bands at 5 k-points, spin-polarised): 8 s on 4 vCPUs (AMD EPYC 9R45).", "The learned potential PET-OMat, first guess at the structure, which DFT may not use (4 atoms): 11 s on 4 vCPUs (AMD EPYC).", "r²SCAN single point, 9 runs (spin-polarised): from 5 s (4 atoms, 1,024 k-points, light settings) to 20 s (8 atoms, 810 k-points) on 4 vCPUs (AMD EPYC), summing to 82 s.", "r²SCAN single point, 3 runs (spin-polarised): from 7 s (16 atoms, 256 k-points, light settings) to 12 min (64 atoms, 5×5×5 k-mesh) on 16 vCPUs (AMD EPYC), summing to 12 min.", "r²SCAN relaxation (4 atoms, 9×9×9 k-mesh, spin-polarised, 4 steps): 8 s on 4 vCPUs (AMD EPYC).", "r²SCAN relaxation, 4 runs (spin-polarised): from 8 s (8 atoms, 384 k-points, 5 steps) to 10 min (64 atoms, 4×4×4 k-mesh, 4 steps) on 16 vCPUs (AMD EPYC), summing to 11 min.", "r²SCAN single point with band energies (4 atoms, 16×16×16 k-mesh, bands at 132 k-points, spin-polarised): 15 s on 4 vCPUs (AMD EPYC).", "The learned potential PET-OMat, relaxations of the shaken end members, with the choice of their supercell (64 atoms): 51 s on 4 vCPUs (AMD EPYC).", "icet and the learned potential PET-OMat, search for a special quasirandom structure, and its relaxation to start DFT from (64 atoms): 22 s on 4 vCPUs (AMD EPYC).", "Together these used 6.8 vCPU-hours and 3 s of an H100.", "Its runs, timed or not, include those on its pure end members."]}}